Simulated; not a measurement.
{"formula": "Ni3ZnSi2", "space_group": "P6/mmm", "property": "orbital make-up of the electronic states", "method": {"name": "r²SCAN, with Löwdin's projections of the states", "program": "our DFT code", "known_error": "In our tests on 61 crystals, our DFT code and VASP agreed within 0.05 eV on a centre and 1 point on a share nine times in ten, but another choice of orbitals often changes a share by 10 to 60% of itself, and typically moves a centre by 0.1 eV, or by 0.3 for an early metal's d and 0.7 for a metal's p."}, "notes": ["Our DFT code projects the states on free atoms' orbitals, made orthogonal by Löwdin's method, and our own script averages over energy, so counts and shares are approximate.", "A shell's centre is the mean energy of the middle 80% of its filled states, over all its element's atoms, and its marks are the means around their 10% and 90% points. Its count includes its share of the bonds, so a formally empty shell has one too.", "In our tests against measurement (in arXiv:1505.05245 and arXiv:2007.11150), r²SCAN put the d states of Zn and Cd 1.6 to 3.2 eV too high.", "Energies are from the Fermi level, and states are counted down to −12 eV, or −17 for Zn 3d and Si 3p. A shell may have gaps between its marks, so its centre is a mean and needn't be a level. Weight in a distant band can pull a mark far out, and the centre too.", "Densities of states are of both spins, and are converged to about 5%, except beside narrow peaks and in dips. Those at the Fermi level are averaged over about 0.1 eV, so beside a steep edge they take in its tail.", "The rest of the states lies in shells that aren't named, such as most elements' outer s, or in no orbital, as between the atoms. Most metals' empty p shells aren't projected on, so their neighbours' counts and shares take in part of that weight."], "structure": {"cell": {"a": 4.917, "c": 3.685}, "sites": [["Ni", "3f", 0.5, 0, 0], ["Zn", "1a", 0, 0, 0], ["Si", "2d", "1/3", "2/3", 0.5]], "relaxed_in": "r²SCAN", "starting_structure": "a calculated one from the Alexandria database"}, "values": {"filled_shells": {"Ni 3d": {"electrons_per_atom": 8.9, "centre_eV": -2.56, "lower_mark_eV": -4.5, "upper_mark_eV": -1.1}, "Zn 3d": {"electrons_per_atom": 10.0, "centre_eV": -7.1, "lower_mark_eV": -7.3, "upper_mark_eV": -6.6}, "Si 3p": {"electrons_per_atom": 3.0, "centre_eV": -4.41, "lower_mark_eV": -8.1, "upper_mark_eV": -1.1}}, "states_at_the_fermi_level_per_eV_per_atom": 0.48, "mean_states_per_eV_per_atom_in_ranges_from_the_fermi_level": {"−1.5 to 0 eV": 0.71, "−0.3 to 0 eV": 0.44, "0 to 0.3 eV": 0.4, "0 to 1.5 eV": 0.29}, "shares_at_the_fermi_level_percent": {"Ni 3d": 64, "Si 3p": 24, "the rest": 12}, "states_at_the_fermi_level_per_eV_per_atom_of_its_element": {"Ni 3d": 0.61, "Zn 3d": 0.003, "Si 3p": 0.35}}, "ground_state": {"method": "r²SCAN", "program": "our DFT code", "energy_above_hull_meV_per_atom": 31, "magnetic_order": "none"}, "notes_on_the_results": {"notes": ["Within 1.5 eV of the Fermi level the density of states, per eV and atom and averaged over about 0.1 eV, is highest (1.44) at −1.25 eV. Within 1.5 eV of the Fermi level it is lowest (0.21) at +0.70 eV.", "The remaining notes are on the crystal's structure and ground state.", "Another structure of this formula, one from the Materials Project in space group P1, lies 16 meV per atom below the crystal."]}, "run_times": {"this_property": ["Our DFT code, r²SCAN single point with density of states (6 atoms, 640 k-points, 4,608-point k-mesh for the density of states): 21 s on 4 vCPUs (Intel Xeon)."]}}